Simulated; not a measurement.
{"material": "amorphous SiO₂/largely crystalline HfO₂ with an oxide layer of 50% Dy and 50% Mg", "family": "dipole layers between amorphous silica and largely crystalline hafnia", "design": {"dopant": "Mg", "codopant": "Dy", "share": 50}, "added_cations_1e14_per_cm2": {"Dy": 3.63, "Mg": 3.63}, "method": "Learned potentials made this structure. NEP89 quenched the two films, and PET-MAD relaxed them, and then, with every mass set to 25 u, melted the middle of the stack at 5000 K, held it at 3200 K for 4.5 ps, cooled it to 1400 K in 9 ps and then to 100 K, and relaxed it. r²SCAN in our DFT code at 500 eV (PAW, Γ point, dipole correction) then relaxed it for up to 12 steps, towards 0.12 eV/Å. Atoms tagged 0 stayed where the potentials put them, and those tagged 2 moved as one body. The undoped stacks' and crystalline oxides' values were calculated beforehand in our DFT code, with the same PAW files. A threshold shift is the vacuum step of a blank, which is the same stack with a layer of HfO₂, less this stack's. The learned potential is poor for open 4f shells, so it melted Y in place of Dy, and only the DFT relaxation tells the two apart. There Dy is trivalent, with its 4f electrons held in the core, so their levels are left out of the gap.", "check_against_measurements": "This method missed its check: for six elements, differences between mean shifts were 0.32 V off, where 0.25 was allowed and predicting no change gives 0.44. That supports a large change's direction, and not its size. The other quantities are unchecked. Measured with Dy alone, in other stacks: about −0.25 V from a 1 nm cap, of which an unknown share reached the interface (Van Elshocht et al., Journal of Vacuum Science and Technology B 27, 209, 2009).", "limits": "There is no silicon channel, gate metal or fixed charge, and the layer was put at the interface by hand. The potentials have no explicit long-range electrostatics. PET-MAD's energies favour large dipoles more than r²SCAN's do, so it probably exaggerates differences between layers. The slab's free faces can set its gap. The melt's height is fixed by an assumed volume for each oxide, which the added thickness mostly repeats.", "note": "This is one small glass. Its step scatters from glass to glass by 0.6 to 1.2 V, depending on the layer, so only the mean of many is a prediction. A state's shares are as our DFT code divides it among the atoms, and another division would give other shares.", "caution": "Some of these results are doubtful; see the notes after them.", "zero_of_the_shifts": "The blank only adds HfO₂ to HfO₂, which should shift nothing, yet its vacuum step lies 0.26 ± 0.05 V from that of the stack with no layer, for an unknown cause. So the zero of these shifts is unsure by about that much, and those from the blank were mostly more negative than the measured ones.", "threshold_shift_of_all_cells_V": {"mean": -0.388, "standard_error": 0.078, "cells": 128, "mean_from_the_stack_with_no_layer": -0.124}, "r2SCAN": {"vacuum_step_hafnia_less_silica_eV": 0.003, "slab_gap_eV": 3.98, "highest_filled_state_shares": {"Si": 0.0, "O": 0.95, "Hf": 0.04, "Dy": 0.0, "Mg": 0.0}, "lowest_empty_state_shares": {"Si": 0.2, "O": 0.7, "Hf": 0.01, "Dy": 0.03, "Mg": 0.06}, "threshold_shift_V": -1.483, "largest_force_left_eV_per_angstrom": 0.061, "dopants": {"Dy": {"effective_coordination_number": 4.81, "oxygen_bond_angstrom": 2.221, "share_of_its_oxygens_on_Si": 0.53, "share_of_its_oxygens_on_Hf": 0.53}, "Mg": {"effective_coordination_number": 3.87, "oxygen_bond_angstrom": 1.987, "share_of_its_oxygens_on_Si": 0.64, "share_of_its_oxygens_on_Hf": 0.36}}, "Si_O_Si_bridges": 42, "oxygens_on_one_Si": 12, "O_O_bonds": 0}, "structure_from_the_learned_potentials": {"cell_angstrom": [10.5, 10.5, 28.0], "elements": "Si O Si O O O O O O Si O O Si O O O Si O O O Si O O O Si O O O O O Si O Si Si Si Si Si Si O O O O O Si Si O O O Si O O Si O Si Si O O Si O Si O O O O Si O O O O O Si O O Hf O O O O O O O O Hf Hf O Hf O O Hf O O O O O O O O O Hf Hf Hf Hf Hf Hf Hf O Hf O O O O O Hf Hf Hf Hf O O O Hf O O O Hf O O O Hf O O O O O Hf Hf O O O O Hf O Hf O O O Dy Mg Dy Dy O O Mg Mg O O Mg O O O Dy O O", "tags": "001010011000010001111111000001010000111000110110110101100110010001101110211221221112112121212112221212111221111211212211222211222212122112121221111111111111111111", "positions_angstrom": [[4.132, 8.754, 5.831], [2.688, 8.373, 5.129], [9.032, 10.231, 12.495], [7.721, 10.191, 6.192], [7.994, 9.368, 11.559], [3.812, 10.216, 6.438], [1.936, 1.716, 5.949], [2.646, 3.164, 10.209], [5.682, 7.838, 11.452], [5.612, 3.394, 6.542], [0.353, 2.418, 8.039], [10.269, 0.332, 6.545], [8.254, 7.881, 8.366], [9.382, 2.833, 10.225], [8.756, 3.938, 7.801], [3.432, 5.638, 8.249], [9.342, 2.672, 8.632], [1.176, 2.175, 12.2], [2.988, 6.909, 12.068], [5.533, 3.194, 12.592], [4.351, 7.0, 11.112], [1.04, 4.819, 11.71], [6.941, 2.1, 10.864], [1.408, 6.57, 9.957], [0.407, 1.832, 6.5], [3.043, 1.366, 8.218], [9.001, 9.326, 8.349], [4.945, 4.82, 6.119], [0.233, 7.231, 5.45], [0.066, 10.185, 11.978], [9.237, 6.753, 5.889], [3.77, 7.571, 9.706], [8.638, 3.799, 6.174], [2.546, 6.866, 8.874], [3.883, 5.871, 6.694], [1.753, 7.31, 5.976], [1.438, 6.444, 11.601], [5.634, 1.721, 11.778], [2.055, 0.502, 10.465], [9.83, 2.774, 5.673], [2.514, 5.866, 5.799], [5.71, 3.415, 8.147], [9.659, 1.704, 15.222], [0.389, 2.741, 15.349], [7.04, 8.724, 5.973], [10.389, 3.935, 14.402], [8.367, 3.87, 12.436], [8.46, 1.379, 8.154], [1.964, 3.491, 11.733], [8.711, 1.345, 12.465], [4.424, 7.41, 6.719], [7.37, 7.866, 11.384], [5.634, 8.903, 5.168], [4.655, 4.542, 12.628], [8.363, 2.591, 11.467], [9.16, 6.843, 7.512], [8.917, 5.226, 5.461], [3.068, 1.558, 9.817], [7.86, 7.396, 9.878], [3.354, 1.25, 6.65], [6.888, 8.104, 7.494], [0.316, 7.09, 12.484], [7.098, 3.296, 5.877], [4.581, 2.198, 6.138], [8.854, 0.055, 7.304], [2.472, 0.02, 13.062], [4.507, 1.569, 10.574], [1.863, 7.658, 7.596], [4.74, 5.331, 11.067], [3.157, 3.934, 12.721], [1.442, 0.539, 11.992], [8.114, 7.74, 5.226], [9.173, 1.573, 22.817], [6.719, 1.559, 17.383], [8.049, 5.009, 19.101], [6.364, 1.571, 22.867], [9.174, 5.076, 22.814], [8.031, 1.537, 19.097], [1.434, 3.322, 21.055], [3.929, 8.572, 22.818], [0.335, 10.251, 17.082], [0.395, 6.905, 17.17], [1.593, 8.568, 17.485], [10.468, 10.32, 22.444], [0.049, 5.009, 18.824], [4.302, 3.361, 18.764], [3.924, 1.578, 22.813], [5.449, 5.1, 18.926], [7.801, 1.573, 21.344], [5.516, 10.348, 17.091], [3.965, 6.821, 20.858], [2.876, 0.002, 17.252], [9.18, 8.574, 22.818], [8.016, 6.901, 17.269], [5.647, 3.346, 17.137], [3.921, 5.076, 22.818], [6.363, 5.071, 22.868], [3.959, 3.329, 20.858], [6.888, 5.069, 17.324], [5.218, 6.822, 22.444], [6.697, 8.535, 17.195], [2.553, 5.074, 21.342], [9.401, 3.318, 18.686], [9.464, 6.858, 18.699], [4.305, 6.746, 18.787], [6.684, 3.323, 21.054], [10.471, 6.822, 22.439], [1.744, 1.797, 15.421], [8.722, 9.769, 13.998], [0.054, 1.59, 18.914], [6.799, 1.42, 15.338], [9.21, 3.321, 20.86], [1.634, 5.117, 17.427], [1.629, 1.6, 17.654], [7.801, 5.073, 21.344], [4.25, 10.313, 18.755], [9.213, 10.321, 20.86], [1.114, 5.073, 22.865], [5.458, 6.586, 16.806], [9.396, 10.244, 18.752], [1.114, 1.571, 22.871], [6.37, 8.574, 22.869], [6.687, 10.322, 21.052], [5.213, 3.323, 22.442], [2.492, 8.642, 15.487], [5.008, 5.676, 13.696], [6.689, 6.824, 21.057], [5.221, 10.321, 22.442], [1.437, 10.323, 21.056], [3.964, 10.319, 20.861], [8.056, 8.62, 19.193], [9.214, 6.824, 20.858], [5.326, 1.57, 18.947], [2.556, 8.574, 21.344], [2.55, 1.573, 21.344], [2.833, 1.508, 19.28], [2.867, 5.116, 19.213], [1.44, 6.824, 21.05], [8.132, 10.15, 17.085], [10.464, 3.321, 22.444], [0.094, 8.593, 18.992], [7.806, 8.573, 21.345], [1.12, 8.571, 22.867], [2.818, 8.66, 19.173], [5.659, 0.55, 12.842], [3.537, 6.699, 15.262], [4.511, 4.134, 9.398], [3.222, 0.096, 15.012], [7.99, 3.04, 14.651], [0.363, 3.295, 16.941], [7.651, 5.193, 15.09], [6.736, 10.249, 14.294], [9.485, 10.376, 15.66], [7.771, 6.912, 12.623], [5.364, 8.486, 18.766], [6.655, 6.71, 14.333], [8.144, 3.292, 17.068], [2.123, 5.241, 15.51], [6.309, 8.507, 15.146], [9.478, 5.574, 13.335], [2.909, 6.849, 17.376], [2.809, 3.297, 17.462]]}, "structure_after_r2SCAN": {"cell_angstrom": [10.5, 10.5, 28.0], "elements": "Si O Si O O O O O O Si O O Si O O O Si O O O Si O O O Si O O O O O Si O Si Si Si Si Si Si O O O O O Si Si O O O Si O O Si O Si Si O O Si O Si O O O O Si O O O O O Si O O Hf O O O O O O O O Hf Hf O Hf O O Hf O O O O O O O O O Hf Hf Hf Hf Hf Hf Hf O Hf O O O O O Hf Hf Hf Hf O O O Hf O O O Hf O O O Hf O O O O O Hf Hf O O O O Hf O Hf O O O Dy Mg Dy Dy O O Mg Mg O O Mg O O O Dy O O", "tags": "001010011000010001111111000001010000111000110110110101100110010001101110211221221112112121212112221212111221111211212211222211222212122112121221111111111111111111", "positions_angstrom": [[4.132, 8.754, 5.831], [2.688, 8.373, 5.129], [9.003, 10.196, 12.373], [7.721, 10.191, 6.192], [7.866, 9.39, 11.502], [3.812, 10.216, 6.438], [1.936, 1.716, 5.949], [2.702, 3.129, 10.185], [5.67, 7.801, 11.417], [5.612, 3.394, 6.542], [0.353, 2.418, 8.039], [10.269, 0.332, 6.545], [8.254, 7.881, 8.366], [9.328, 2.785, 10.216], [8.756, 3.938, 7.801], [3.432, 5.638, 8.249], [9.342, 2.672, 8.632], [1.169, 2.136, 12.088], [3.008, 6.866, 12.051], [5.488, 3.111, 12.464], [4.349, 6.962, 11.078], [1.061, 4.801, 11.603], [6.892, 1.894, 10.862], [1.406, 6.593, 9.943], [0.407, 1.832, 6.5], [3.043, 1.366, 8.218], [9.001, 9.326, 8.349], [4.945, 4.82, 6.119], [0.233, 7.231, 5.45], [-0.047, 10.188, 11.682], [9.237, 6.753, 5.889], [3.772, 7.575, 9.688], [8.638, 3.799, 6.174], [2.546, 6.866, 8.874], [3.883, 5.871, 6.694], [1.753, 7.31, 5.976], [1.449, 6.428, 11.582], [5.562, 1.597, 11.782], [1.958, 0.471, 10.31], [9.83, 2.774, 5.673], [2.514, 5.866, 5.799], [5.71, 3.415, 8.147], [9.994, 1.616, 14.961], [0.68, 2.707, 15.067], [7.04, 8.724, 5.973], [10.586, 3.886, 14.147], [8.296, 3.835, 12.338], [8.46, 1.379, 8.154], [1.965, 3.469, 11.69], [8.679, 1.316, 12.462], [4.424, 7.41, 6.719], [7.344, 7.846, 11.352], [5.634, 8.903, 5.168], [4.67, 4.483, 12.539], [8.282, 2.522, 11.429], [9.16, 6.843, 7.512], [8.917, 5.226, 5.461], [3.051, 1.512, 9.805], [7.859, 7.379, 9.855], [3.354, 1.25, 6.65], [6.888, 8.104, 7.494], [0.33, 7.085, 12.45], [7.098, 3.296, 5.877], [4.581, 2.198, 6.138], [8.854, 0.055, 7.304], [2.325, -0.12, 12.877], [4.451, 1.373, 10.591], [1.863, 7.658, 7.596], [4.718, 5.295, 10.988], [3.157, 3.919, 12.672], [1.346, 0.493, 11.823], [8.114, 7.74, 5.226], [9.487, 1.542, 22.534], [7.019, 1.531, 17.198], [8.369, 4.982, 18.832], [6.678, 1.54, 22.584], [9.488, 5.044, 22.532], [8.356, 1.501, 18.844], [1.748, 3.291, 20.772], [4.243, 8.541, 22.535], [0.672, 10.235, 16.815], [0.677, 6.889, 16.898], [1.886, 8.54, 17.212], [10.782, 10.289, 22.161], [0.359, 4.979, 18.543], [4.596, 3.335, 18.493], [4.238, 1.547, 22.53], [5.758, 5.066, 18.693], [8.115, 1.542, 21.061], [5.889, 10.31, 16.919], [4.279, 6.79, 20.575], [3.239, 0.011, 16.906], [9.494, 8.543, 22.535], [8.314, 6.864, 17.002], [5.952, 3.312, 16.899], [4.235, 5.044, 22.536], [6.677, 5.04, 22.585], [4.273, 3.298, 20.575], [7.182, 5.023, 17.096], [5.532, 6.791, 22.161], [7.015, 8.508, 17.013], [2.867, 5.042, 21.059], [9.728, 3.284, 18.427], [9.764, 6.829, 18.425], [4.602, 6.691, 18.508], [6.998, 3.292, 20.772], [10.785, 6.791, 22.156], [2.067, 1.819, 15.098], [8.84, 9.679, 13.866], [0.381, 1.565, 18.624], [7.047, 1.397, 15.151], [9.524, 3.29, 20.578], [1.921, 5.081, 17.154], [1.955, 1.568, 17.348], [8.115, 5.042, 21.061], [4.542, 10.286, 18.479], [9.527, 10.29, 20.577], [1.428, 5.042, 22.582], [5.744, 6.487, 16.526], [9.73, 10.225, 18.484], [1.428, 1.54, 22.588], [6.684, 8.543, 22.586], [7.001, 10.29, 20.769], [5.527, 3.292, 22.159], [2.708, 8.634, 15.206], [5.144, 5.606, 13.554], [7.003, 6.793, 20.774], [5.535, 10.29, 22.159], [1.751, 10.292, 20.773], [4.278, 10.288, 20.578], [8.36, 8.589, 18.909], [9.528, 6.793, 20.575], [5.623, 1.551, 18.716], [2.87, 8.542, 21.061], [2.864, 1.542, 21.062], [3.132, 1.468, 18.982], [3.175, 5.081, 18.925], [1.754, 6.793, 20.767], [8.463, 10.108, 16.832], [10.778, 3.29, 22.161], [0.401, 8.568, 18.721], [8.12, 8.542, 21.062], [1.435, 8.54, 22.584], [3.118, 8.659, 18.875], [5.458, 0.495, 12.946], [3.728, 6.722, 15.003], [4.47, 4.124, 9.363], [3.45, 0.075, 14.628], [8.29, 2.95, 14.518], [0.661, 3.258, 16.653], [7.897, 5.148, 14.912], [6.863, 10.209, 14.242], [9.803, 10.296, 15.41], [7.807, 6.89, 12.545], [5.655, 8.421, 18.519], [6.765, 6.633, 14.312], [8.454, 3.239, 16.824], [2.349, 5.229, 15.233], [6.465, 8.464, 14.989], [9.491, 5.534, 13.239], [3.187, 6.823, 17.103], [3.115, 3.276, 17.172]]}, "notes_on_the_results": {"known_limit": "Where our DFT code holds a lanthanide's 4f shell in the core, it uses pslibrary's PAW files with an added f projector. That projector was set by agreement with VASP, so a repeat in VASP isn't wholly independent. "}, "run_times": ["melt and quench of 2 cells with the learned potential PET-MAD, 64 runs (162 atoms): 2,444 to 7,464 s each on 4 vCPUs (AMD EPYC, Intel Xeon).", "r²SCAN relaxation in our DFT code, 128 runs (162 atoms): 111 to 1,557 s each on 16 vCPUs (AMD EPYC, Intel Xeon).", "HSE06 single point in our DFT code, 4 runs (162 atoms): 434 to 1,188 s each on 16 vCPUs (AMD EPYC, Intel Xeon)."]}